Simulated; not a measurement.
{"property": "hyperfine couplings of a paramagnetic defect, as ESR and ENDOR would see them", "host": "zinc-blende GaP", "formula": "GaP", "defect": "Zr on a site of Ga", "symbol": "Zr_Ga", "charge": 0, "spin_S": "1/2", "method": "HSE06 in the plane-wave PAW program VASP 6.6.1 (a patched build), in a supercell at a fixed spin. The starting structure and the spin came from an earlier search over sites, shapes and spins, in r²SCAN and HSE06 in our DFT code.", "no_result": "Its calculation didn't finish. So it has no couplings here, which says nothing of the real defect's.", "run_times": ["an HSE06 relaxation and hyperfine couplings in VASP, with no result as it passed its time limit: 60,004 s on 32 vCPUs (AMD EPYC)."]}